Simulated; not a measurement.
{"formula": "Cu4SnGe", "space_group": "Cmcm", "property": "relaxed structure and formation energy", "method": {"name": "r²SCAN", "program": "dft", "known_error": "On alloys and other crystals with few anions or none in our tests, it missed measured formation enthalpies by 0.05 eV per atom and volumes by 1.5% on average. Its competing phases and elements may have used any of our builds. Put on one zero, their energies agreed within 0.13 meV per atom in nine of ten, but about one magnetic run in fifty ended in another state."}, "notes": ["A learned potential took the relaxation's first steps, and DFT finished it. No distortion of lower symmetry was looked for, except any that an order of spins or orbitals brings, so the crystal may be unstable against one.", "The values with spin–orbit coupling rest on a further run, with no atom moved. All the others leave it out.", "The hull is built from a list of measured and predicted phases of these elements, in the same method. Most of those were relaxed by a learned potential and then loosely by DFT, which in a few left the potential's cell as it was.", "In our tests the cohesive energies of 22 transition metals missed by 0.4 eV per atom on average, and a compound carries its elements' errors in proportion.", "The states at the Fermi level are averaged over about 0.1 eV.", "A label such as Cu1 counts that element's sites, in the structure's order.", "The formation energy is relative to fcc Cu, grey Sn and diamond Ge.", "Our list of phases has no other structure of this formula, so none was compared.", "r²SCAN puts grey tin, the reference for Sn, about 0.1 eV per atom too far below white tin, the metal (against the real difference in Mehl et al., arXiv:2010.07168). So a metal's formation energy can be about 0.1 eV too high for each Sn atom, as our fit to measured intermetallics also finds, with a wide scatter. That changes its energy above the hull only where elemental Sn is a competing phase."], "values": {"formation_energy_eV_per_atom": 0.034, "energy_above_hull_meV_per_atom": 34, "cohesive_energy_eV_per_atom": 3.75, "band_gap_eV": 0.0, "states_at_fermi_level_per_eV_per_atom": 0.33, "unenhanced_sommerfeld_coefficient_mJ_per_K2_per_mol_of_atoms": 0.77, "density_g_per_cm3": 8.57, "volume_Å3_per_atom": 14.39, "magnetic_order": "none", "formation_energy_with_spin_orbit_eV_per_atom": 0.035, "band_gap_with_spin_orbit_eV": 0.0, "states_at_fermi_level_with_spin_orbit_per_eV_per_atom": 0.33, "dimensions_of_bonding": 3, "is_polar": false, "nearest_neighbours_Å": {"Cu–Cu": 2.54, "Cu–Ge": 2.56, "Cu–Sn": 2.66}, "neighbours": {"Cu1": "8 Cu (2 at 2.54, 2 at 2.56 and 4 at 2.64 Å) and 4 Ge at 2.62 Å [cuboctahedron]", "Cu2": "3 Ge (2 at 2.56 and 1 at 2.60 Å), 8 Cu (4 at 2.59 and 4 at 2.64 Å) and 1 Sn at 2.74 Å [cuboctahedron]", "Cu3": "5 Cu (1 at 2.54, 2 at 2.56 and 2 at 2.59 Å), 2 Ge at 2.60 Å and 3 Sn (1 at 2.66 and 2 at 2.74 Å)", "Sn": "7 Cu (2 at 2.66 and 5 at 2.74 Å) and 4 Sn at 3.28 Å", "Ge": "11 Cu (2 at 2.56, 5 at 2.60 and 4 at 2.62 Å)"}, "shortest_distances_of_other_pairs_Å": {"Ge–Ge": 3.63, "Sn–Ge": 3.76}, "lowest_mixture_of_other_formulas": [{"formula": "Cu", "share_of_atoms": 0.667}, {"formula": "Ge", "share_of_atoms": 0.167}, {"formula": "Sn", "share_of_atoms": 0.167}], "energy_above_that_mixture_meV_per_atom": 34}, "structure": {"cell": {"a": 3.79, "b": 17.827, "c": 5.113}, "sites": [["Cu", "4a", 0, 0, 0], ["Cu", "4c", 0, 0.4264, 0.25], ["Cu", "8f", 0, 0.1423, 0.5001], ["Sn", "4c", 0, 0.2728, 0.25], ["Ge", "4c", 0, 0.5722, 0.25]], "relaxed_in": "r²SCAN", "before_relaxation": {"source": "a calculated one from the Alexandria database", "space_group": "Cmcm", "cell": {"a": 3.775, "b": 18.159, "c": 5.23}, "sites": [["Cu", "4a", 0, 0, 0], ["Cu", "4c", 0, 0.4272, 0.25], ["Cu", "8f", 0, 0.1424, 0.5003], ["Sn", "4c", 0, 0.2721, 0.25], ["Ge", "4c", 0, 0.5726, 0.25]]}}, "notes_on_the_results": {"notes": ["The relaxed crystal is itself among the listed phases, one from Alexandria.", "No lower state came from starting with parallel spins."]}, "run_times": {"relaxation_and_ground_state": ["The learned potential PET-MAD, first guess at the structure, which DFT may not use (12 atoms): 18 s on 4 vCPUs (AMD EPYC).", "r²SCAN single point, 4 runs (12 atoms): from 19 s to 38 s (both of those: 216 k-points, spin-polarised, light settings) on 4 vCPUs (Intel Xeon), summing to 2.0 min.", "r²SCAN single point (12 atoms, 560 k-points): 53 s on 16 vCPUs (Intel Xeon).", "r²SCAN relaxation, 2 runs (12 atoms): 31 s (240 k-points, 4 steps) and 58 s (560 k-points, 5 steps) on 4 vCPUs (Intel Xeon 6975P-C).", "r²SCAN single point with band energies (12 atoms, 288 k-points, bands at 237 k-points): 2.2 min on 4 vCPUs (Intel Xeon).", "r²SCAN single point with density of states (12 atoms, 120 k-points, 960-point k-mesh for the density of states): 14 s on 16 vCPUs (AMD EPYC).", "r²SCAN+SOC single point with density of states (12 atoms, 120 k-points, 960-point k-mesh for the density of states): 50 s on 16 vCPUs (AMD EPYC).", "Together these used 55 vCPU-minutes."]}}